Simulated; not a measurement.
{"formula": "Sc4TiGa5", "space_group": "P4/mmm", "property": "electric field gradients and quadrupole couplings", "method": {"name": "r²SCAN", "program": "dft", "known_error": "In our tests on 74 crystals, none a known magnet or with a U, 83 quadrupole couplings lay typically 10% from the measured ones, but small ones can be far off, and in four salts with nearly degenerate d orbitals Fe's Mössbauer splittings were mostly 1.6 to 3 times too large."}, "notes": ["The gradients are for atoms at rest. Vzz is the tensor's principal value of largest size. A coupling is the size of eQVzz/h, for the isotope's tabulated quadrupole moment Q (Stone, IAEA, INDC(NDS)-0833, 2021). A site's number counts its element's sites in the structure's order.", "The gradients are those of the magnetic state, whose order, uneven filling of the orbitals or slight distortion can give a site a gradient or an asymmetry that the structure's symmetry forbids. Where it makes a site's atoms differ, the largest is given. An NQR line leaves out the hyperfine field of that order, which would split it.", "The remaining notes are on the crystal's structure and ground state.", "r²SCAN can give a metal moments that are too large, or that the real one lacks, and can choose the wrong order."], "caution": "Some of these results are doubtful; see the notes after them.", "values": {"sites": {"Sc1": {"Vzz_1e21_V_per_m2": -0.92, "asymmetry": 0.0, "isotope": "45Sc", "quadrupole_coupling_size_MHz": 4.9, "highest_NQR_line_MHz": 1.05}, "Sc2": {"Vzz_1e21_V_per_m2": -0.08, "asymmetry": 0.0, "isotope": "45Sc", "quadrupole_coupling_size_MHz": 0.422, "highest_NQR_line_MHz": 0.09}, "Ti": {"Vzz_1e21_V_per_m2": 0.32, "asymmetry": 0.0, "isotope": "49Ti", "quadrupole_coupling_size_MHz": 1.93, "highest_NQR_line_MHz": 0.414}, "Ga1": {"Vzz_1e21_V_per_m2": 0.33, "asymmetry": 0.0, "Vzz_axis": "along c", "isotope": "69Ga", "quadrupole_coupling_size_MHz": 1.38, "highest_NQR_line_MHz": 0.691}, "Ga2": {"Vzz_1e21_V_per_m2": 1.49, "asymmetry": 0.0, "Vzz_axis": "along c (towards a neighbouring Ga)", "isotope": "69Ga", "quadrupole_coupling_size_MHz": 6.18, "highest_NQR_line_MHz": 3.09}, "Ga3": {"Vzz_1e21_V_per_m2": 0.14, "asymmetry": 0.0, "Vzz_axis": "along c", "isotope": "69Ga", "quadrupole_coupling_size_MHz": 0.566, "highest_NQR_line_MHz": 0.283}}}, "structure": {"cell": {"a": 3.36, "c": 16.018}, "sites": [["Sc", "2g", 0, 0, 0.1901], ["Sc", "2g", 0, 0, 0.3965], ["Ti", "1a", 0, 0, 0], ["Ga", "1d", 0.5, 0.5, 0.5], ["Ga", "2h", 0.5, 0.5, 0.0864], ["Ga", "2h", 0.5, 0.5, 0.2933]], "relaxed_in": "r²SCAN", "starting_structure": "a calculated one from the Alexandria database"}, "ground_state": {"method": "r²SCAN", "program": "dft", "energy_above_hull_meV_per_atom": 67, "magnetic_order": "antiferromagnetic", "kind_of_order_is_decided_in_this_method": false}, "notes_on_the_results": {"notes": ["At Ga1, a coarser mesh of k-points changes the gradient by 5%.", "At Ga3, a coarser mesh of k-points changes the gradient by 6%.", "By Löwdin's projections, Ga1's p orbital along the axis of Vzz holds 0.82 electrons, and the two across it 0.83 each on average; Ga2's p orbital along the axis of Vzz holds 0.80 electrons, and the two across it 0.85 each on average; Ga3's p orbital along the axis of Vzz holds 0.83 electrons, and the two across it 0.83 each on average. These counts move charge from anions to cations, so they compare only between sites with like neighbours, and to about 0.03 electron. In our tests an imbalance of under 0.2 electron followed the gradient poorly.", "At Sc1, Sc2 and Ti, a coarser mesh of k-points may change the gradient by up to a quarter, or by 0.04 × 10²¹ V/m² where it is small.", "The remaining notes are on the crystal's structure and ground state.", "The magnetic order is undecided, since the lowest states are too close to rank with confidence."]}, "run_times": {"this_property": ["r²SCAN single point with electric field gradients, 2 runs (20 atoms, spin-polarised): 65 s (242 k-points) and 79 s (512 k-points) on 16 vCPUs (AMD EPYC).", "r²SCAN single point (20 atoms, 484 k-points, spin-polarised): 77 s on 16 vCPUs (AMD EPYC).", "Together these used 59 vCPU-minutes."]}}